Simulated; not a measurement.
{"formula": "CaPdBi", "space_group": "Pnma", "property": "optical response and colour of a metal", "method": {"name": "r²SCAN", "program": "dft", "known_error": "In our tests on 21 metals, its reflectance near 633 nm missed the measured one by 4 percentage points in the median, but by 19 to 28 in copper, TiN and AuAl₂, and in an earlier test by 38 in VN."}, "notes": ["The spectrum is that of independent particles, without local fields or spin–orbit coupling. The free electrons' damping isn't calculated, but taken as 0.1 eV. The transitions between bands are smeared by 0.1 eV, and their lifetimes, which would smooth peaks and dips, are left out.", "A reflectance is a flat surface's at normal incidence, and the colour is that of its mirror reflection in daylight. They and ε are means over polarisations. The film is free-standing and has that mean ε, and the sunlight is AM1.5G. The sphere is far smaller than the wavelength, and a value for a range is a mean over photon energy. The dip is the lowest clear local minimum from 390 to 750 nm, and its place is only rough.", "The lowest plasmon is taken as the first energy at which ε₁ rises through zero with an ε₂ under 2, or under 5 if that zero is sharp. The strongest peak of energy loss can lie far higher. Over 8 eV ε₁ often grazes zero, so the plasmon can be many eV wide, and another zero could have counted. Its energy hasn't been tested against measurement."], "structure": {"cell": {"a": 7.487, "b": 4.769, "c": 8.126}, "sites": [["Ca", "4c", 0.0069, 0.25, 0.2058], ["Pd", "4c", 0.3097, 0.25, 0.921], ["Bi", "4c", 0.1987, 0.25, 0.5932]], "relaxed_in": "r²SCAN", "starting_structure": "a calculated one from the Materials Project"}, "values": {"unscreened_plasma_energy_of_free_electrons_eV": 3.54, "least_unscreened_plasma_energy_over_polarisations_eV": 3.09, "polarisation_of_plasmon_and_onset": "along b", "lowest_plasmon_eV": 11.5, "interband_onset_eV": null, "reflectance_percent": {"450 nm": 41, "550 nm": 38, "633 nm": 34, "650 nm": 33}, "permittivity_at_633_nm": {"ε1": 6.7, "ε2": 9.2}, "dip_in_reflectance": {"wavelength_nm": 720, "reflectance_percent": 31}, "interband_ε2": {"0.5 eV": 27, "0.75 eV": 20, "1 eV": 20, "1.25 eV": 13, "1.5 eV": 7.8, "2 eV": 9.3, "3 eV": 14, "5 eV": 5.5}, "colour_CIELAB": {"L*": 68, "a*": -3, "b*": -5, "C*": 6}, "sunlight_absorbed_by_an_opaque_piece_percent": 54, "daylight_through_a_10_nm_film_percent": 37, "width_of_hyperbolic_range_eV": 0.0, "absorption_of_a_small_sphere_in_water_um2_per_um3": {"400 to 700 nm": 14, "700 to 1350 nm": 11}, "mean_interband_ε2_from_800_to_2500_nm": 18}, "ground_state": {"method": "r²SCAN", "program": "dft", "energy_above_hull_meV_per_atom": 0, "magnetic_order": "none"}, "notes_on_the_results": {"notes": ["The free electrons' plasma energy is 3.54 eV (3.1 along a, 4.2 along b and 3.3 along c). The plasmon is given for light polarised along b, where the crystal conducts best. That polarisation's ε₁ first rises through zero at 1.59 eV, but with an ε₂ of 6.7 that is too damped to count as a plasmon. The lowest zero that is sharp, or has little loss, is the plasmon at 11.50 eV.", "Up to 8 eV, the mean ε₂ of the transitions between bands has a local peak of 14 at 3.0 eV. For light polarised along b, the ε₂ of the transitions between bands is already over 1 at 0.3 eV, the lowest energy that is looked at, so no onset is given. A clear window, in which it stays under 1 just above the plasmon, is looked for only where the plasmon lies under 5 eV.", "At 633 nm, by axis, ε is 9.2 + 13i along a, 4.2 + 7.2i along b and 6.7 + 7.6i along c. Depending on the polarisation, it reflects 41% along a, 30% along b and 32% along c, a contrast of 10 points by the unrounded values.", "Between 0.5 and 5 eV, a small sphere of it in water absorbs with its most prominent peak at 1.55 eV, where its cross-section for each volume is 18 μm² per μm³ and ε is −2.1 + 6.9i for the polarisation that absorbs most. By 5 eV that cross-section has risen further, to 74. The sphere's plasmon needs ε₁ near −3.5 and a small ε₂.", "From 5.53 eV to 6.80 eV, ε₁ is negative for one polarisation and positive for another, and that is the widest of several such stretches. But to count as hyperbolic it has to be larger in size than ε₂ in both, and no such range is 0.05 eV wide. Within that stretch it comes nearest at 6.52 eV, where ε is 1.0 + 5.6i along a, −0.89 + 6.4i along b and −1.2 + 6.6i along c."]}, "run_times": {"this_property": ["r²SCAN single point with independent-particle optics (12 atoms, 224 k-points, 112-point k-mesh for the optics, 209 bands, k·p interpolation between the k-points): 3.1 min on 4 vCPUs (AMD EPYC)."]}}